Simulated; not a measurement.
{"formula": "MgGaIO6", "space_group": "P-31c", "property": "effective masses", "method": {"name": "r²SCAN without spin–orbit coupling or phonons, as the bare bands' conductivity masses, averaged over each edge's carriers at 300 K", "program": "The DFT code and BoltzTraP2 26.3.1", "known_error": "We have no test on bands as narrow as its holes', whose masses depend strongly on the functional, and whose real carriers often hop as small polarons, while in our tests the electrons' masses of 12 semiconductors were 8% off HSE06's."}, "notes": ["A carrier's mass is the harmonic mean over directions.", "The distance to the next band is the least at one k-point, among the states within 0.1 eV of the edge.", "Coordinates of k are in the reciprocal axes of the conventional cell.", "The remaining notes are on the crystal's structure and ground state.", "The gap in r²SCAN is typically 20 to 30% too narrow, by our tests."], "values": {"electron_mass_mₑ": 0.47, "electron_masses_by_direction_mₑ": {"in the ab plane": 0.44, "along c": 0.53}, "electron_density_of_states_mass_mₑ": 0.45, "effective_density_of_conduction_states_at_300_K_per_cm3": 7.6e+18, "conduction_bottom_at": "Γ", "distance_to_the_next_conduction_band_eV": 0.89, "hole_mass_mₑ": 7.7, "hole_masses_by_direction_mₑ": {"in the ab plane": 18, "along c": 3.6}, "hole_density_of_states_mass_mₑ": 15, "effective_density_of_valence_states_at_300_K_per_cm3": 1.4e+21, "valence_top_at": "near k = (0.65, −0.31, 0.41)", "distance_to_the_next_valence_band_eV": 0.0}, "structure": {"cell": {"a": 5.01, "c": 9.053}, "sites": [["Mg", "2b", 0, 0, 0], ["Ga", "2c", "1/3", "2/3", 0.25], ["I", "2d", "2/3", "1/3", 0.25], ["O", "12i", 0.0144, 0.362, 0.6344]], "relaxed_in": "r²SCAN", "starting_structure": "a calculated one from the Alexandria database"}, "ground_state": {"method": "r²SCAN", "program": "dft", "energy_above_hull_meV_per_atom": 0, "magnetic_order": "none"}, "run_times": {"this_property": ["r²SCAN single point with band energies, 2 runs (18 atoms, 75 k-points): 8 s (bands at 1 k-point) and 10 s (bands at 40 k-points) on 4 vCPUs (Intel Xeon).", "r²SCAN single point with band energies, 4 runs (18 atoms, 75 k-points): from 15 s (bands at 254 k-points) to 19 s (bands at 320 k-points) on 16 vCPUs (Intel Xeon), summing to 68 s.", "BoltzTraP2, band interpolation and Boltzmann transport (18 atoms, 7 bands, 503 irreducible k-points): 7 s on 4 vCPUs (AMD EPYC).", "Together these used 20 vCPU-minutes."]}}